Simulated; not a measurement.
{"formula": "Ni3PtAl4", "space_group": "R3", "property": "orbital make-up of the electronic states", "method": {"name": "r²SCAN, with Löwdin's projections of the states", "program": "our DFT code", "known_error": "In our tests on 61 crystals, our DFT code and VASP agreed within 0.05 eV on a centre and 1 point on a share nine times in ten, but another choice of orbitals often changes a share by 10 to 60% of itself, and typically moves a centre by 0.1 eV, or by 0.3 for an early metal's d and 0.7 for a metal's p."}, "notes": ["Our DFT code projects the states on free atoms' orbitals, made orthogonal by Löwdin's method, and our own script averages over energy, so counts and shares are approximate.", "A shell's centre is the mean energy of the middle 80% of its filled states, over all its element's atoms, and its marks are the means around their 10% and 90% points. Its count includes its share of the bonds, so a formally empty shell has one too.", "Energies are from the Fermi level, and states are counted down to −12 eV, or −17 for Al 3p. A shell may have gaps between its marks, so its centre is a mean and needn't be a level. Weight in a distant band can pull a mark far out, and the centre too.", "Densities of states are of both spins, and are converged to about 5%, except beside narrow peaks and in dips. Those at the Fermi level are averaged over about 0.1 eV, so beside a steep edge they take in its tail.", "The rest of the states lies in shells that aren't named, such as most elements' outer s, or in no orbital, as between the atoms. Most metals' empty p shells aren't projected on, so their neighbours' counts and shares take in part of that weight.", "These states are calculated without spin–orbit coupling, which would split Pt 5d."], "structure": {"cell": {"a": 6.586, "c": 8.118}, "sites": [["Ni", "9b", 0.029, 0.7671, 0], ["Pt", "3a", 0, 0, 0.5268], ["Al", "3a", 0, 0, 0.2193], ["Al", "9b", 0.1019, 0.4019, 0.4384]], "relaxed_in": "r²SCAN", "starting_structure": "a calculated one from the Open Quantum Materials Database"}, "values": {"filled_shells": {"Ni 3d": {"electrons_per_atom": 8.9, "centre_eV": -1.97, "lower_mark_eV": -3.5, "upper_mark_eV": -0.9}, "Pt 5d": {"electrons_per_atom": 9.0, "centre_eV": -4.47, "lower_mark_eV": -6.2, "upper_mark_eV": -2.0}, "Al 3p": {"electrons_per_atom": 2.3, "centre_eV": -4.18, "lower_mark_eV": -8.2, "upper_mark_eV": -0.9}}, "states_at_the_fermi_level_per_eV_per_atom": 0.23, "mean_states_per_eV_per_atom_in_ranges_from_the_fermi_level": {"−1.5 to 0 eV": 0.88, "−0.3 to 0 eV": 0.5, "0 to 0.3 eV": 0.12, "0 to 1.5 eV": 0.21}, "shares_at_the_fermi_level_percent": {"Ni 3d": 46, "Al 3p": 34, "Pt 5d": 7, "the rest": 13}, "states_at_the_fermi_level_per_eV_per_atom_of_its_element": {"Ni 3d": 0.29, "Pt 5d": 0.13, "Al 3p": 0.16}}, "ground_state": {"method": "r²SCAN", "program": "our DFT code", "energy_above_hull_meV_per_atom": 28, "magnetic_order": "none"}, "notes_on_the_results": {"notes": ["Within 1.5 eV of the Fermi level the density of states, per eV and atom and averaged over about 0.1 eV, is highest (2.14) at the lower end of that range. Within 1.5 eV of the Fermi level it is lowest (0.10) at +0.30 eV."]}, "run_times": {"this_property": ["Our DFT code, r²SCAN single point with density of states (8 atoms, 8×8×8 k-mesh, 14×14×14 k-mesh for the density of states): 31 s on 16 vCPUs (AMD EPYC)."]}}